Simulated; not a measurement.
{"formula": "MgSb", "space_group": "Pnma", "property": "Mössbauer parameters", "of": {"nucleus": "121Sb"}, "method": {"name": "r²SCAN+rVV10", "program": "dft", "known_error": "In our tests its isomer shifts missed 16 measured ones by 0.5 mm/s on average, and its quadrupole couplings missed 83 measured ones of various elements, three of them Sb's, by 10% in the median."}, "notes": ["The parameters are for atoms at rest. Velocities are for the γ ray of 37.13 keV. The coupling is eQVzz, for the ground level's tabulated quadrupole moment Q of −543 mb (Stone, IAEA, INDC(NDS)-0833, 2021).", "The isomer shift is against InSb, from the density at the nucleus by a straight line that is fitted to the measured shifts of 16 sites. In our tests that line put InSb itself at +0.47 mm/s, and not at zero. How well it ranks similar crystals hasn't been tested.", "Spin–orbit coupling is left out, which can move the gradients at and beside Sb. In our tests it moved some heavy elements' by next to nothing, and Bi's in Bi₂Se₃ by over half."], "caution": "The crystal's structure or ground state is in some doubt; see the notes after the results.", "values": {"sites": {"Sb": {"isomer_shift_mm_per_s": -0.24, "quadrupole_coupling_mm_per_s": -17.17, "Vzz_1e21_V_per_m2": 39.2, "asymmetry": 0.26, "Vzz_axis": "along a (towards a neighbouring Sb)"}}}, "structure": {"cell": {"a": 6.343, "b": 4.448, "c": 7.824}, "sites": [["Mg", "4c", 0.1779, 0.25, 0.1038], ["Sb", "4c", 0.0909, 0.25, 0.7484]], "relaxed_in": "r²SCAN+rVV10", "starting_structure": "a calculated one from the Alexandria database"}, "ground_state": {"method": "r²SCAN+rVV10", "program": "dft", "energy_above_hull_meV_per_atom": 96, "magnetic_order": "none"}, "notes_on_the_results": {"notes": ["By Löwdin's projections, Sb's valence shell holds 1.82 s and 4.36 p electrons, of which the p orbital along the axis of Vzz holds 1.09 electrons, and the two across it 1.64 each on average. These counts move charge from anions to cations, so they compare only between sites with like neighbours, and to about 0.03 electron. In our tests such counts followed large changes of a gradient, but not always those of about 10%. In a few test crystals an s electron was worth about −19 mm/s of shift, and a p electron +1.", "The remaining notes are on the crystal's structure and ground state.", "Another structure of this formula, one built by analogy with a form of ZnSb, in space group Pbca, lies 52 meV per atom below the crystal."]}, "run_times": {"this_property": ["r²SCAN+rVV10 single point with electric field gradients, 2 runs (8 atoms): 10 s (1,782 k-points) and 12 s (840 k-points) on 16 vCPUs.", "r²SCAN+rVV10 single point (8 atoms, 420 k-points): 10 s on 16 vCPUs (Intel Xeon).", "Together these used 8.5 vCPU-minutes."]}}